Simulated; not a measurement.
{"formula": "BaTiO3", "space_group": "P4mm", "property": "point defect", "of": {"defect": "La on Ti's site"}, "method": {"name": "HSE06 supercell at one k-point, with the atoms relaxed from where r²SCAN left them after a search in PBEsol, and corrected for its size, with r²SCAN's changes of energy in a larger supercell of 130 atoms", "program": "VASP 6.6.1, with our DFT code for the band gap and the permittivities, and pydefect 0.10.1 for the correction", "known_error": "Only two deep acceptors' levels were checked, which were 0.06 and 0.13 eV deeper than measured; it binds localised holes less deeply than our study in r²SCAN, by up to 2 eV in the widest gaps; those tests had no larger supercell and no relaxation in the hybrid. This method failed a later check on impurities of many sorts, though it would have passed without the cases in Ge. It missed 11 of 52 measured levels, and we allowed at most a fifth. With each missed one put at a band edge, it was off by 17% of the gap on average, and a guess of mid-gap by 24%. That leaves out 54 more, which it hadn't settled or hadn't been run for. Of the 33 in hosts other than Ge it missed 2, and was off by 9%, against that guess's 24%."}, "notes": ["Charges from +1 to −1 were calculated, in a supercell of 60 atoms whose images lie 9.8 Å apart. There, at one mean-value k-point, away from Γ, VASP relaxed 13 defect structures with PBEsol, and then, with r²SCAN, the best at each charge that the defect held. A relaxation stops, often at its first step in the second functional, once it is predicted to gain under 4 meV more in the first or 8 meV in the second, and that gain is counted. One that runs out of steps may have up to 50 meV left. The size correction (after Kumagai and Oba) uses a static permittivity taken as 21 to over 200 by axis. In our DFT code's perturbation theory with r²SCAN a polar vibration is imaginary, at 129i cm⁻¹, so the crystal has no static permittivity of its own, and that vibration is taken as real and very soft.", "Where La has a partly filled d or f shell, its levels are less sure, since its starting structures and spins come from semilocal functionals, and a hybrid too can misplace such a shell.", "Only the nearest neighbours are listed, so longer bonds may be left out.", "In such a compound of Ti, HSE06's gap may be too wide as well as too narrow, and the levels' depths err with it.", "The remaining notes are on the crystal's structure and ground state.", "The gap in r²SCAN is typically 20 to 30% too narrow, by our tests."], "caution": "Some of these results are doubtful; see the notes after them.", "structure": {"cell": {"a": 3.972, "c": 4.113}, "sites": [["Ba", "1a", 0, 0, 0], ["Ti", "1b", 0.5, 0.5, 0.4819], ["O", "1b", 0.5, 0.5, 0.0391], ["O", "2c", 0.5, 0, 0.5222]], "relaxed_in": "r²SCAN", "starting_structure": "a measured one from the Crystallography Open Database"}, "values": {"host_band_gap_eV": 3.35, "stable_charges": [0, -1], "further_charges_may_be_stable": true, "transition_levels": [{"charges": "0/-1", "above_valence_band_eV": 0.35, "below_conduction_band_eV": 3.0}], "capture_of_a_carrier": {"charge_before": 0, "captures": "electron", "zero_phonon_line_eV": 3.0, "relaxation_energy_eV": 1.24, "mean_phonon_energy_meV": 56, "huang_rhys_factor": 22.2, "classical_barrier_to_nonradiative_capture_eV": 0.62, "emission_peak_if_radiative_eV": 1.76, "emission_width_at_300_K_eV": 0.7}}, "ground_state": {"method": "r²SCAN", "program": "our DFT code", "energy_above_hull_meV_per_atom": 0, "magnetic_order": "none"}, "notes_on_the_results": {"notes": ["By its imaginary polar vibration the perfect crystal would distort at 0 K, and these numbers are for the undistorted form.", "VASP then relaxed the perfect cell and three of the defect's structures in HSE06, on the same lattice. The perfect cell's atoms moved by up to 0.02 Å, which gained 0.09 eV, and the defect's structures were given the same moves beforehand. The valence-band top is the perfect cell's highest level, moved by r²SCAN's step from its k-point to the true top. The gap of 3.35 eV is HSE06's by our DFT code on r²SCAN's structure, plus the 0.04 eV by which relaxing widened it at the cell's k-point.", "With r²SCAN, VASP also relaxed the states that are stable or nearly so in a larger supercell, of 130 atoms whose images lie 12.6 Å apart, and corrected them likewise. That changed their energies by −0.15 eV at 0 and −0.11 eV at −1. HSE06 wasn't run in that cell, and its energies at those charges are given the same changes.", "As the Fermi level rises through the gap, the defect's charge goes from 0 to −1. (0/−1) lies 0.35 eV above the valence-band top and 3.00 eV below the conduction-band bottom. No positive state was found to be stable in the gap (but no starting structure put a second hole into the first one's distortion).", "Counting from the valence-band top, the study from r²SCAN's energies, in HSE06's gap of 3.31 eV on r²SCAN's structure, has (0/−1) at 0.41 eV. That study's energy at a charge of 0 isn't plain r²SCAN's, whose self-interaction tends to spread a carrier. The trapped hole's energy is taken from its orbital, as calculated in the same structure without that carrier.", "At a charge of −1, it has 6 O at 2.24 to 2.35 Å, where Ti had 6 O at 1.79 to 2.32 Å. At a charge of 0, with one unpaired electron and 60% of the atoms' spin on one O, it has 6 O at 2.23 to 2.36 Å, where Ti had 6 O at 1.79 to 2.32 Å.", "The defect's own relaxation in HSE06 gained 0.07 eV at +1, 0.05 eV at 0 and 0.05 eV at −1. With self-interaction taken out, the study in r²SCAN traps a hole 0.41 eV from the valence-band top, at a charge of 0. Methods can differ by half an eV or more on such a carrier, even on one structure.", "At a charge of 0 the defect can capture an electron from the conduction-band bottom, which frees 3.00 eV. The atoms then move, by 2.7 amu^½ Å in mass-weighted distance, and give 1.24 eV to phonons, so the emission peaks at 1.76 eV. Of that relaxation, 0.30 eV is the correction for the cell's size, mostly for the ions' polarisation beyond it. The motion and its forces are only those within the cell. By the forces that set off that motion, the phonons' mean energy is 56 meV, and so the Huang–Rhys factor is 22. That makes the band 0.62 eV wide at half its height in the cold, and 0.70 eV at 300 K. The two states' parabolas cross 0.62 eV up, which is the classical barrier to capture without light. Any error in HSE06's gap passes into these energies. Stiff modes rule the phonons' mean energy, so the Huang–Rhys factor is a lower bound. In our one test, HSE06 put the emission of C in GaN 0.6 eV too low.", "Another form of this crystal is 2 meV per atom lower, so this one may be unstable to a distortion that this supercell can't hold.", "The functionals r²SCAN, HSE06 and DD-RSH-CAM agree that this defect can turn negative (an acceptor level), and that it is stable at a charge of 0 and −1. A level counts here however deep it is, and needn't dope the crystal. Further charges may be stable in each. The one level that can be compared is (0/−1): r²SCAN, HSE06 and DD-RSH-CAM put it 12%, 10% and 24% of the way up their gaps, and differ by 14% of the gap. These results aren't independent: each hybrid starts from r²SCAN's structures and spins and tries no other charge, and r²SCAN takes HSE06's band edges."]}, "run_times": {"this_property": ["Our DFT code, r²SCAN single point (5 atoms, 128 k-points): 5 s on 4 vCPUs (AMD EPYC).", "Our DFT code, HSE06 single point (5 atoms, 128 k-points): 11 s on 16 vCPUs (AMD EPYC).", "Our DFT code, r²SCAN single point with band energies (5 atoms, 250 k-points, bands at 4 k-points): 5 s on 4 vCPUs (AMD EPYC).", "Our DFT code, r²SCAN DFPT Γ-point phonons, permittivity and Born charges with their ground state (5 atoms, 250 k-points, further k-points of its own for the field's response): 31 s on 4 vCPUs (Intel Xeon).", "pydefect, finite-size charge corrections, 25 runs: 1 to 5 s each on 4 vCPUs (AMD EPYC), summing to 63 s.", "Its runs, timed or not, include those on the perfect crystal, and the semilocal search for the defect's structures."]}}